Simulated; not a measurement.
{"formula": "SrCN2", "space_group": "R-3m", "property": "relaxed structure and ground state", "method": {"name": "PBE", "program": "VASP 6.6.1", "in_general": "The crystal is relaxed with density functional theory in VASP, a plane-wave PAW code, using PBE, a GGA functional, with spin. DFT starts from a learned potential's guess (PET-MAD or PET-OMat) where that lies near the starting structure, and from the starting structure too where the guess goes far. A few collinear magnetic orders are tried wherever a moment survives, and the relaxation keeps the starting symmetry unless such an order lowers it. All this is at 0 K, for perfectly ordered crystals, without zero-point energy, spin–orbit coupling, a Hubbard U or long-range dispersion forces. VASP gives the energies, forces and stresses, and our own optimiser moves the atoms and the cell, with the stress corrected for the finite cutoff."}, "structure": {"cell": {"a": 4.004, "c": 15.149}, "sites": [["Sr", "3a", 0, 0, 0], ["C", "3b", 0, 0, 0.5], ["N", "6c", 0, 0, 0.4183]], "relaxed_in": "PBE", "starting_structure": "a measured one from the Crystallography Open Database", "before_relaxation": {"space_group": "R-3m", "cell": {"a": 3.973, "c": 15.028}, "sites": [["Sr", "3a", 0, 0, 0], ["C", "3b", 0, 0, 0.5], ["N", "6c", 0, 0, 0.418]]}}, "values": {"volume_Å3_per_atom": 17.52, "density_g_per_cm3": 3.02, "formation_energy_eV_per_atom": -0.847, "band_gap_eV": 3.22, "least_direct_gap_eV": 4.18, "magnetic_order": "none"}, "measured": ["Measured at an unlisted temperature: a = 3.973 Å and c = 15.028 Å (Liao and Dronskowski, Acta Crystallographica E, 2004; COD 2204347). The relaxed volume is 2.4% larger. In the measured cell, the relaxed fractional coordinates put every atom within 0.01 Å of its measured place."], "notes_on_the_results": {"notes": ["Relaxed SrCN₂: space group R-3m, 4 atoms in the primitive cell, 17.52 Å³ per atom, 3.02 g/cm³", "Neighbours: Sr has 6 N at 2.65 Å [SrN₆ octahedron, angles 82 to 98°]. C has 2 N at 1.24 Å (180° apart). N has 1 C at 1.24 Å and 3 Sr at 2.65 Å.", "Formation energy: −0.847 eV per atom, from fcc Sr (space group Fm-3m), graphite (space group P6_3/mmc) and N₂ molecules.", "Magnetism: no moments survive from a start with parallel spins.", "Band gap (PBE): 3.22 eV, indirect, from the zone-boundary point k = (0, 0, 1.5) to Γ. The least direct gap is 4.18 eV, at a point near k = (0, 0.03, 0.52). Here k is in the reciprocal axes of the conventional cell."]}, "run_times": {"this_calculation": ["VASP, PBE single point, 2 runs (4 atoms): 12 s (108 k-points, spin-polarised, light settings) and 14 s (320 k-points) on 16 vCPUs.", "The learned potential PET-OMat, finite-difference Hessian to precondition DFT's relaxation (4 atoms): 8 s on 4 vCPUs (Intel Xeon).", "VASP, PBE relaxation (4 atoms, 108 k-points, 3 steps): 25 s on 16 vCPUs (AMD EPYC).", "VASP, PBE single point with band energies (4 atoms, 196 k-points, bands at 115 k-points): 22 s on 16 vCPUs (Intel Xeon).", "Together these used 20 vCPU-minutes."]}}